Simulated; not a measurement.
{"formula": "BiScO3", "space_group": "C2/m", "property": "orbital make-up of the electronic states", "method": {"name": "r²SCAN, with Löwdin's projections of the states", "program": "our DFT code", "known_error": "In our tests on 61 crystals, our DFT code and VASP agreed within 0.05 eV on a centre and 1 point on a share nine times in ten, but another choice of orbitals often changes a share by 10 to 60% of itself, and typically moves a centre by 0.1 eV, or by 0.3 for an early metal's d and 0.7 for a metal's p."}, "notes": ["Our DFT code projects the states on free atoms' orbitals, made orthogonal by Löwdin's method, and our own script averages over energy, so counts and shares are approximate.", "A shell's centre is the mean energy of the middle 80% of its filled states, over all its element's atoms, and its marks are the means around their 10% and 90% points. Its count includes its share of the bonds, so a formally empty shell has one too.", "What a shell has below the lowest energy that is counted, as in the 2s bands of N, O and F, is left out, so its count can be short.", "Energies are from the valence-band top, and states are counted down to −12 eV, or −17 for Bi 6s. A shell may have gaps between its marks, so its centre is a mean and needn't be a level. Weight in a distant band can pull a mark far out, and the centre too.", "The shares of the highest filled and the lowest empty state are means over any states that are degenerate with them. Those within 0.3 eV can differ, since a flatter band nearby can outweigh that state.", "The rest of the states lies in shells that aren't named, such as most elements' outer s, or in no orbital, as between the atoms. Most metals' empty p shells aren't projected on, so their neighbours' counts and shares take in part of that weight.", "The d shell of Sc is wide enough to take in part of the neighbours' states, so its weight in the filled states can be too high.", "These states are calculated without spin–orbit coupling, which would split Bi 6p.", "The remaining notes are on the crystal's structure and ground state.", "With spin–orbit coupling a gap in r²SCAN is usually too narrow, so it needn't be nearer the real one than the gap without."], "structure": {"cell": {"a": 11.039, "b": 3.971, "c": 6.573, "beta": 97.07}, "sites": [["Bi", "4i", 0.124, 0, 0.3504], ["Sc", "4i", 0.3658, 0, 0.0815], ["O", "4i", 0.1651, 0, 0.0093], ["O", "4i", 0.3167, 0, 0.3782], ["O", "4i", 0.4475, 0, 0.8021]], "relaxed_in": "r²SCAN", "starting_structure": "a calculated one from the Alexandria database"}, "values": {"filled_shells": {"Bi 6s": {"electrons_per_atom": 1.7, "centre_eV": -8.4, "lower_mark_eV": -10.0, "upper_mark_eV": -1.0}, "Bi 6p": {"electrons_per_atom": 1.4, "centre_eV": -3.74, "lower_mark_eV": -4.8, "upper_mark_eV": -1.6}, "Sc 3d": {"electrons_per_atom": 1.2, "centre_eV": -3.09, "lower_mark_eV": -4.7, "upper_mark_eV": -1.6}, "O 2p": {"electrons_per_atom": 5.0, "centre_eV": -2.61, "lower_mark_eV": -4.5, "upper_mark_eV": -1.1}}, "shares_within_0.3_eV_of_the_valence_band_top_percent": {"O 2p": 72, "Bi 6s": 19, "Bi 6p": 4, "Sc 3d": 3, "the rest": 2}, "shares_within_0.3_eV_of_the_conduction_band_bottom_percent": {"Bi 6p": 51, "O 2p": 19, "Sc 3d": 9, "Bi 6s": 7, "the rest": 13}, "shares_of_the_highest_filled_state_percent": {"O 2p": 72, "Bi 6s": 21, "Bi 6p": 4, "Sc 3d": 1, "the rest": 2}, "shares_of_the_lowest_empty_state_percent": {"Bi 6p": 53, "O 2p": 19, "Sc 3d": 6, "Bi 6s": 6, "the rest": 15}}, "ground_state": {"method": "r²SCAN", "program": "our DFT code", "energy_above_hull_meV_per_atom": 38, "magnetic_order": "none"}, "notes_on_the_results": {"notes": ["The remaining notes are on the crystal's structure and ground state.", "Another structure of this formula, one from the Materials Project in space group C2/c, lies 13 meV per atom below the crystal.", "Without spin–orbit coupling, a wide gap in r²SCAN of an oxide of Bi is typically within about 10% of the measured edge of absorption."]}, "run_times": {"this_property": ["Our DFT code, r²SCAN single point with density of states (10 atoms, 196 k-points, 2,025-point k-mesh for the density of states): 25 s on 16 vCPUs (AMD EPYC)."]}}